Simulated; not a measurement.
{"formula": "Au2O(SeO3)2", "space_group": "Pba2", "property": "point defect", "of": {"defect": "Au vacancy"}, "method": {"name": "HSE06 supercell at one k-point, with the atoms held where r²SCAN+rVV10 left them after a search in PBEsol, and corrected for its size", "program": "VASP 6.6.1, with our DFT code for the band gap and the permittivities, and pydefect 0.10.1 for the correction", "known_error": "This sort of defect wasn't checked systematically, but donors' levels deeper than 0.1 eV were 0.3 eV from measured ones on average, and anion vacancies' 0.5 eV."}, "notes": ["Charges from +3 to −3 were calculated, in a supercell of 88 atoms whose images lie 10.5 Å apart. There, at one mean-value k-point, away from Γ, VASP relaxed 38 defect structures with PBEsol, and then, with r²SCAN+rVV10, the best at each charge that the defect held. A relaxation stops, often at its first step in the second functional, once it is predicted to gain under 4 meV more in the first or 8 meV in the second, and that gain is counted. One that runs out of steps may have up to 50 meV left. The size correction (after Kumagai and Oba) uses a static permittivity of 4.3 to 9.6 by axis.", "Only the nearest neighbours are listed, so longer bonds may be left out.", "The remaining notes are on the crystal's structure and ground state.", "In our tests on compounds of Rh, Ir, Pd, Pt or Au with oxygen or a halogen, the gap in r²SCAN+rVV10 was typically 30 to 50% narrower than HSE06's, which may itself be too wide."], "caution": "Some of these results are doubtful; see the notes after them.", "values": {"host_band_gap_eV": 3.0, "stable_charges": [1, -1, -2], "further_charges_may_be_stable": true, "transition_levels": [{"charges": "+1/-1", "above_valence_band_eV": 1.46, "below_conduction_band_eV": 1.53}, {"charges": "-1/-2", "above_valence_band_eV": 2.55, "below_conduction_band_eV": 0.45}]}, "structure": {"cell": {"a": 6.911, "b": 11.419, "c": 3.977}, "sites": [["Au", "4c", 0.1927, 0.0645, 0], ["Se", "4c", 0.1059, 0.3271, 0.2644], ["O", "2a", 0, 0, 0.6879], ["O", "4c", 0.0324, 0.2107, 0.0148], ["O", "4c", 0.1223, 0.6247, 0.3614], ["O", "4c", 0.1587, 0.4173, 0.9298]], "relaxed_in": "r²SCAN+rVV10", "starting_structure": "a calculated one from the Materials Project"}, "ground_state": {"method": "r²SCAN+rVV10", "program": "our DFT code", "energy_above_hull_meV_per_atom": 5, "magnetic_order": "none"}, "notes_on_the_results": {"notes": ["VASP then ran HSE06 on five of the defect's structures and on the perfect cell, with the atoms held. Those are the states that were stable in r²SCAN or might become so, and the hybrid hasn't tested any other charge. The valence-band top is the perfect cell's highest level, moved by r²SCAN's step from its k-point to the true top, and the gap of 3.0 eV is HSE06's by our DFT code. These values leave out spin–orbit coupling, which widens the ground state's gap by 0.03 eV.", "As the Fermi level rises through the gap, the defect's charge goes from +1 to −1, then −2. (+1/−1) lies 1.46 eV above the valence-band top and 1.53 eV below the conduction-band bottom. It takes more than one electron at once (negative U), and there the charge 0 lies 0.42 eV higher. (−1/−2) lies 2.55 eV above the valence-band top and 0.45 eV below the conduction-band bottom.", "Counting from the valence-band top, the study from r²SCAN+rVV10's energies, in the same gap, has (+1/−1) at 1.30 eV; (−1/−2) at 2.37 eV.", "At a charge of −2, with one unpaired electron and 84% of the atoms' spin on one O, its 4 nearest O (at first 1.96 to 2.04 Å away) move by up to 0.6 Å outwards. At a charge of −1, one O atom nearby moves 1.1 Å towards the site, and then has 1 O at 1.41 Å, while one other O atom moves 0.7 Å. At a charge of +1, one O atom nearby moves 2.4 Å, into the empty site, and then has 2 O at 1.37 to 1.49 Å, while one other O atom moves 1.4 Å.", "At a charge of +1, HSE06 leaves a force of 1.2 eV/Å, net of any in the perfect cell, on an atom, so that state might gain up to some tenths of an eV by relaxing.", "At a charge of +3 at least one starting structure didn't settle, or rearranged the whole cell, and is left out. At a charge of −1 or above, the vacancy's holes can bond the anions around it in many ways. So further starting structures brought those anions together, or moved one towards the empty site. The most promising new structures, if any, were also relaxed in r²SCAN+rVV10, and count where it finds them clearly lower. A still lower one isn't ruled out.", "The closed shell at a charge of −3 didn't come out stable, but may be, since in r²SCAN the size correction and the valence-band top's move to HSE06's come to over two thirds of its level's height.", "HSE06 often makes so wide a gap too narrow, by a few tenths of an eV or, in the widest, by over 2 eV, so levels may lie further from one edge or both than is given, and one just inside the true gap may be missed."]}, "run_times": {"this_property": ["Our DFT code, r²SCAN single point, 2 runs (22 atoms): 20 s (30 k-points) and 49 s (120 k-points) on 4 vCPUs (AMD EPYC).", "Our DFT code, r²SCAN single point with band energies (22 atoms, 30 k-points, bands at 72 k-points): 19 s on 16 vCPUs (AMD EPYC).", "Our DFT code, r²SCAN single point with band energies, 3 runs (22 atoms): from 22 s (30 k-points, bands at 8 k-points) to 32 s (30 k-points, bands at 26 k-points) on 4 vCPUs (AMD EPYC), summing to 81 s.", "Our DFT code, HSE06 single point with band energies (22 atoms, 30 k-points, bands at 2 k-points): 1.9 min on 16 vCPUs (AMD EPYC).", "Our DFT code, r²SCAN DFPT Γ-point phonons, permittivity and Born charges with their ground state (22 atoms, 48 k-points, further k-points of its own for the field's response): 12 min on 4 vCPUs (Intel Xeon Platinum 8124M).", "pydefect, finite-size charge corrections, 43 runs: 2 to 4 s each on 4 vCPUs, summing to 2.0 min.", "Its runs, timed or not, include those on the perfect crystal, and the semilocal search for the defect's structures."]}}